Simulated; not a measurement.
{"fragment": "HCHO", "formula": "CH2O", "face": "D0₂₃-ZrAl₃(110)", "about": "Part of a network of reactions for the thermal atomic layer deposition of ZrAl3 on itself. The slab was cut from the crystal at rev-vdW-DF2's lattice (a = 4.007, c = 17.296 Å), and is 8.6 Å thick, with its lowest 57% of atoms held and Al outermost. In rev-vdW-DF2 it had the lowest surface energy of 26 endings of 5 low-index faces that aren't polar, each in its smallest cell, at chemical potentials midway between those of the film's equilibria with its two neighbouring solids. In rev-vdW-DF2's tests of this slab with Cl, CO and an adatom, a finer k-mesh than the energies' moved an energy of adsorption by up to 0.03 eV (1.9%), a wider cell (where the site was the same) by 0.01 eV (0.7%), and more held layers by 0.05 eV (3.6%), where the percentages are of those energies' mean size. The film is taken to be this form of the crystal, though it may grow in another, or be amorphous.", "method": "Plane-wave PAW DFT. rev-vdW-DF2 made the structures and vibrations, from starts that learned potentials proposed, and r²SCAN+rVV10, optB88-vdW and RPBE are single points on those structures. optB88-vdW is close kin to rev-vdW-DF2, so their agreement shows little, and RPBE has no dispersion, so it binds large fragments too weakly. A star marks what is adsorbed. Each fragment is alone in its cell on a clean face, where a film that grows is crowded and rough. Energies are electronic, with no zero-point energy unless they say so. The slab is Al66Zr18, with its lowest 48 atoms held, in a cell of 1.47 nm² by 25 Å, with a dipole correction. Its k-mesh is 2×2 shifted for structures and 3×3 shifted for energies, which are extrapolated from a Gaussian smearing of 0.2 eV. Each energy had a search for lower electronic states. rev-vdW-DF2's also tested for a magnet, and the other methods have spin only where it found one. Free molecules and solids were relaxed in rev-vdW-DF2 too, in cells and meshes of their own, and each method has one cutoff for them and the slab. Atoms count as bonded within 1.22 times the sum of their covalent radii plus 0.1 Å, and hollows of different stacking aren't told apart. Wavenumbers are with the slab held still, so by the reduced mass the stretch of a bond to one of its atoms is too low, by up to about half where that atom is much the lighter.", "search": "The learned potential PET-MAD relaxed 40 starts, which were made by docking it at random sites. It then tried 16 changes to the lowest. Another learned potential relaxed 96 more starts. DFT relaxed 5 of the proposed structures.", "known_errors": ["Against 9 binding energies of H, O and small molecules on Ru, Rh and Ir, derived from measurements, the mean absolute error was 0.33 eV (29% of the mean size) in rev-vdW-DF2, 0.49 (43%) in r²SCAN+rVV10, 0.33 (29%) in optB88-vdW and 0.29 (25%) in RPBE. In rev-vdW-DF2, all of them were too strong. RPBE's error is mostly that of NH₃ and two alkanes, which it binds too weakly or not at all. In rev-vdW-DF2, 7 differences between them of over 0.2 eV (0.61 on average) were 25% off, and 100% had the right sign. So rev-vdW-DF2 missed our pass mark (0.2 eV and 25%, with differences under 50% off and 85% right in sign). Trends between faces are barely tested. No measured case had a halogen, a precursor or a large ligand, or was on Mo or a compound.", "A random 75 early fragments were searched again, about three times as hard and from another seed. In rev-vdW-DF2 that found a state over 0.1 eV lower (3% of a mean formation energy) in 6 of them, by at most 0.8 eV. The larger ones among them had had about 50 to 65 starts on PET-MAD, where later ones have 112."], "adsorption_energy_eV": {"reaction": "HCHO(g) → HCHO*", "rev-vdW-DF2": -1.85, "r²SCAN+rVV10": -1.95, "optB88-vdW": -1.93, "RPBE": -1.34, "range": "0.61 eV, 35% of their mean size (0.10 eV without RPBE)", "signs": "agree"}, "formation_energy_eV": {"reaction": "CH4(g) + H2O(g) → HCHO* + 2 H2(g)", "rev-vdW-DF2": 0.49, "r²SCAN+rVV10": 0.66, "optB88-vdW": 0.33, "RPBE": 1.03, "range": "0.70 eV, 112% of their mean size (0.33 eV without RPBE)", "signs": "agree"}, "desorption": {"about": "Whole, by detailed balance with an ideal gas, assuming that every collision sticks with no barrier, on 15 sites a nm². It may react sooner. The adsorbate's atoms vibrate harmonically on a rigid slab, with imaginary modes and those under 50 cm⁻¹ raised to that, which understates the entropy of what is loosely bound.", "°C": [200, 300, 400], "rev-vdW-DF2_zero_point_change_on_adsorbing_eV": 0.07, "free_energy_of_adsorption_at_10_Pa_eV": {"rev-vdW-DF2": [-0.6, -0.35, -0.11], "r²SCAN+rVV10": [-0.7, -0.46, -0.21], "optB88-vdW": [-0.69, -0.44, -0.19], "RPBE": [-0.1, 0.15, 0.4]}, "log10_rate_constant_per_s": {"rev-vdW-DF2": [-2.2, 1.0, 3.3], "r²SCAN+rVV10": [-3.3, 0.1, 2.5], "optB88-vdW": [-3.1, 0.3, 2.6], "RPBE": [3.2, 5.5, 7.1], "range": [6.5, 5.4, 4.6], "range_without_RPBE": [1.1, 0.9, 0.8]}}, "in_rev-vdW-DF2": {"bonded": "C to 1 Al; O to 1 Al", "bonds_to_the_slab_Å": {"C1–Al(s)": [2.03], "O4–Al(s)": [1.73]}, "own_bonds_Å": {"C1–H2": 1.11, "C1–H3": 1.11, "C1–O4": 1.43}, "bader_charge_e": -1.48, "bader_charges_e": {"C1": -0.14, "H2": -0.01, "H3": -0.01, "O4": -1.32}, "work_function_eV": {"clean": 4.21, "with_it": 4.51}, "largest_move_of_a_slab_atom_Å": 0.26, "wavenumbers_cm-1": "79 88 193 453 527 577 947 1167 1170 1403 2864 2905", "poses_and_their_eV_above_it_on_the_structures_mesh": [["C to 1 Al; O to 1 Al", 0.0], ["C to 1 Al; O to 1 Al and 1 Zr", 0.03], ["C to 1 Al; O to 2 Al", 0.07], ["C to 1 Al; O to 1 Al and 1 Zr", 0.08], ["C to 1 Zr; O to 2 Al and 1 Zr", 0.19]], "structure_Å": "C1 0.00 0.00 1.95; H2 0.84 -0.41 2.54; H3 -0.43 0.83 2.54; O4 -0.99 -1.01 1.77; Al(s) 0.72 0.73 0.19; Al(s) -1.49 -1.52 0.19"}, "run_times": ["a search for a fragment's poses with the learned potential PET-MAD (88 atoms): 203 s on 16 vCPUs (AMD EPYC).", "relaxations with a learned potential, and not DFT (88 atoms): 13 s on one shared H100.", "rev-vdW-DF2 relaxation of a slab, 6 runs (84 to 88 atoms): 34 to 98 s each on 16 vCPUs (AMD EPYC, Intel Xeon).", "rev-vdW-DF2 single point on a slab, with a search for lower electronic states, 4 runs (84 to 88 atoms): 63 to 689 s each on 16 vCPUs (AMD EPYC, Intel Xeon).", "r²SCAN+rVV10 single point on a slab, with a search for lower electronic states, 2 runs (84 to 88 atoms): 99 to 160 s each on 16 vCPUs (AMD EPYC).", "optB88-vdW single point on a slab, with a search for lower electronic states, 2 runs (84 to 88 atoms): 56 to 59 s each on 16 vCPUs (AMD EPYC).", "RPBE single point on a slab, with a search for lower electronic states, 2 runs (84 to 88 atoms): 31 to 45 s each on 16 vCPUs (AMD EPYC).", "rev-vdW-DF2 force constants of an adsorbate by finite differences in the DFT code (88 atoms): 291 s on 16 vCPUs (AMD EPYC)."]}